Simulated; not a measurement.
{"formula": "ZrZnIn2", "space_group": "P4/mmm", "property": "plasma frequency and Fermi velocity", "method": {"name": "r²SCAN", "program": "The DFT code and BoltzTraP2 26.3.1", "known_error": "In our tests on 28 metals, its plasma frequencies missed the measured ones by 13% in the median and were mostly too high, most of all in the magnets Fe and FeSn, at 1.7 and 2.6 times the measured."}, "notes": ["BoltzTraP2 interpolated the bands from 576 irreducible k-points. The sums over the Fermi surface are at 300 K, without spin–orbit coupling. The plasma frequency is Drude's, unscreened. All electrons are taken to have one mean free path λ, which isn't calculated. Correlations that make electrons heavier are left out."], "structure": {"cell": {"a": 4.32, "c": 4.285}, "sites": [["Zr", "1a", 0, 0, 0], ["Zn", "1c", 0.5, 0.5, 0], ["In", "2e", 0, 0.5, 0.5]], "relaxed_in": "r²SCAN", "starting_structure": "a calculated one from the Alexandria database"}, "values": {"plasma_frequency_eV": 5.31, "rms_fermi_velocity_1e5_m_per_s": 9.47, "resistivity_times_mean_free_path_1e-16_ohm_m2": 17.2, "lowest_plasma_frequency_eV": 5.29, "highest_plasma_frequency_eV": 5.31, "resistivity_times_mean_free_path_along_best_axis_1e-16_ohm_m2": 17.0, "resistivity_times_mean_free_path_along_worst_axis_1e-16_ohm_m2": 17.8}, "ground_state": {"method": "r²SCAN", "program": "dft", "energy_above_hull_meV_per_atom": 7, "magnetic_order": "none"}, "notes_on_the_results": {"notes": ["The plasma frequency is 5.31 eV in the ab plane and 5.29 along c, with a root mean square of 5.31. On their own k-mesh, these sums have 0.24 states per eV and atom at the Fermi level.", "The resistivity times λ is 17.0 × 10⁻¹⁶ Ω m² in the ab plane and 17.8 along c, with a harmonic mean of 17.2."]}, "run_times": {"this_property": ["r²SCAN single point with band energies, 5 runs (4 atoms, 588 k-points): from 8 s (bands at 100 k-points) to 15 s (bands at 320 k-points) on 4 vCPUs (AMD EPYC), summing to 59 s.", "BoltzTraP2, band interpolation and Boltzmann transport, 3 runs (4 atoms, 2 bands): from 7 s (245 irreducible k-points) to 11 s (576 irreducible k-points) on 4 vCPUs (AMD EPYC), summing to 27 s.", "Together these used 5.7 vCPU-minutes."]}}